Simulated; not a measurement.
{"formula": "Sc2Ni2Rh4B", "space_group": "I4/mmm", "property": "plasma frequency and Fermi velocity", "method": {"name": "r²SCAN", "program": "The DFT code and BoltzTraP2 26.3.1", "known_error": "In our tests on 28 metals, its plasma frequencies missed the measured ones by 13% in the median and were mostly too high, most of all in the magnets Fe and FeSn, at 1.7 and 2.6 times the measured."}, "notes": ["BoltzTraP2 interpolated the bands from 163 irreducible k-points. The sums over the Fermi surface are at 300 K, without spin–orbit coupling. The plasma frequency is Drude's, unscreened. All electrons are taken to have one mean free path λ, which isn't calculated. Correlations that make electrons heavier are left out.", "These are the figures of the magnetic order that is given, and can change much with that order.", "The remaining notes are on the crystal's structure and ground state.", "r²SCAN can give a metal moments that are too large, or that the real one lacks, and can choose the wrong order."], "values": {"plasma_frequency_eV": 4.32, "rms_fermi_velocity_1e5_m_per_s": 4.77, "resistivity_times_mean_free_path_1e-16_ohm_m2": 13.1, "lowest_plasma_frequency_eV": 3.68, "highest_plasma_frequency_eV": 4.61, "resistivity_times_mean_free_path_along_best_axis_1e-16_ohm_m2": 11.6, "resistivity_times_mean_free_path_along_worst_axis_1e-16_ohm_m2": 17.4, "spin_polarisation_of_current_percent": -18}, "structure": {"cell": {"a": 5.645, "c": 7.539}, "sites": [["Sc", "4d", 0, 0.5, 0.25], ["Ni", "4e", 0, 0, 0.262], ["Rh", "8h", 0.2576, 0.2576, 0], ["B", "2a", 0, 0, 0]], "relaxed_in": "r²SCAN", "starting_structure": "a calculated one from the Alexandria database"}, "ground_state": {"method": "r²SCAN", "program": "dft", "energy_above_hull_meV_per_atom": 0, "magnetic_order": "ferromagnetic"}, "notes_on_the_results": {"notes": ["The plasma frequency is 4.61 eV in the ab plane and 3.68 along c, with a root mean square of 4.32.", "The resistivity times λ is 11.6 × 10⁻¹⁶ Ω m² in the ab plane and 17.4 along c, with a harmonic mean of 13.1.", "The mean plasma frequency is 2.77 eV for the majority spin and 3.31 eV for the minority spin, which add in squares. In these sums the two spins have 0.12 and 0.30 states per eV and atom, with root-mean-square velocities of 5.65 and 4.36 × 10⁵ m/s. With one relaxation time, the current's spin polarisation is 18%, in favour of the minority spin."]}, "run_times": {"this_property": ["r²SCAN single point with band energies, 3 runs (9 atoms, 9×9×9 k-mesh, spin-polarised): from 12 s (bands at 66 k-points) to 26 s (bands at 320 k-points) on 16 vCPUs (AMD EPYC), summing to 53 s.", "BoltzTraP2, band interpolation and Boltzmann transport, 2 runs (9 atoms, 18 bands): 12 s (66 irreducible k-points) and 14 s (163 irreducible k-points) on 4 vCPUs (AMD EPYC).", "Together these used 16 vCPU-minutes."]}}